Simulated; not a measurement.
{"formula": "Na2Co2(C2O4)3·2H2O", "space_group": "P2_1/c", "property": "refractive index and optical absorption", "method": {"name": "r²SCAN+U+rVV10 by independent particles, moved to HSE06's gap, without excitons, local fields, phonons or spin–orbit coupling", "program": "dft", "known_error": "We have no test on magnets, and in our tests on 54 other crystals with direct gaps over 1.2 eV, it missed the refractive index measured below the gap by 3% on average."}, "notes": ["In a magnet one shift for all transitions is crude, and those within an ion's own shell, which colour many such crystals, are missing.", "The onsets share the error of HSE06's gap. In our tests on 44 magnetic insulators of 3d metals, HSE06 missed the measured gap, mostly an edge of absorption, by 0.7 eV on average, and was usually too wide.", "The remaining notes are on the crystal's structure and ground state.", "In our tests on oxides, the gap in r²SCAN with a U missed measured ones by 0.5 eV on average, and was about as often too wide as too narrow.", "r²SCAN+U+rVV10 can choose the wrong magnetic order, or give one to a crystal that really has none."], "values": {"refractive_index_at_long_wavelengths": 1.61, "electronic_permittivity": 2.59, "refractive_index_at_589_nm": 1.63, "refractive_index_at_589_nm_by_polarisation": {"at 8° from c": 1.53, "along b": 1.66, "nearly perpendicular to the bc plane": 1.7}, "birefringence_at_long_wavelengths": 0.155, "birefringence_at_589_nm": 0.168, "abbe_number": 40, "onset_of_direct_absorption_at_1_per_μm_eV": 4.42, "onset_above_band_gap_eV": 0.06, "onset_of_direct_absorption_at_10_per_μm_eV": 6.04, "direct_absorption_at_589_nm_per_μm": 0, "efficiency_of_an_ideal_solar_cell_0.5_μm_thick_by_direct_absorption_percent": 0.0}, "structure": {"cell": {"a": 5.868, "b": 15.486, "c": 6.81, "beta": 99.61}, "sites": [["Na", "4e", 0.0371, 0.1834, 0.1875], ["Co", "4e", 0.2365, 0.1001, 0.7865], ["H", "4e", 0.3334, 0.026, 0.1409], ["H", "4e", 0.4661, 0.117, 0.1513], ["C", "4e", 0.002, 0.5369, 0.0766], ["C", "4e", 0.2918, 0.6503, 0.7116], ["C", "4e", 0.44, 0.7334, 0.7461], ["O", "4e", 0.0771, 0.6607, 0.672], ["O", "4e", 0.1089, 0.1041, 0.4816], ["O", "4e", 0.1145, 0.5251, 0.248], ["O", "4e", 0.3238, 0.0857, 0.0919], ["O", "4e", 0.3484, 0.2246, 0.7639], ["O", "4e", 0.3437, 0.6983, 0.2826], ["O", "4e", 0.4015, 0.5801, 0.726]], "relaxed_in": "r²SCAN+U+rVV10 (U = 2.3 eV on Co)", "starting_structure": "a measured one from the Crystallography Open Database"}, "ground_state": {"method": "r²SCAN+U+rVV10", "program": "dft", "energy_above_hull_meV_per_atom": 76, "magnetic_order": "antiferromagnetic"}, "notes_on_the_results": {"notes": ["Every transition is moved up by 1.10 eV, which makes the least direct gap 4.36 eV, as in HSE06. That is also its band gap.", "The transition across r²SCAN+U+rVV10's least direct gap is forbidden or nearly so: its Kane energy 2|p|²/m is under 0.01 eV. The first transition at that point whose mean Kane energy is 1 eV or more lies 2.03 eV higher.", "The polarisations' onsets lie close together: their spread, from where one reaches 1 per μm to where all do, is 0.07 eV.", "Up to 11 eV, the mean ε₂, smoothed by 0.1 eV, has 5 peaks, of which the lowest in energy and the most prominent are 0.43 at 4.7 eV, 1.9 at 6.5 eV, 2.4 at 9.5 eV and 2.4 at 10.1 eV."]}, "run_times": {"this_property": ["HSE06 single point (112 atoms, 4 k-points, spin-polarised): 3.3 min on 32 vCPUs (AMD EPYC).", "r²SCAN+U+rVV10 single point with independent-particle optics (112 atoms, 40 k-points, 652 bands, k·p interpolation between the k-points, spin-polarised): 6.8 min on 32 vCPUs (AMD EPYC).", "r²SCAN+U+rVV10 single point with independent-particle optics (112 atoms, 40 k-points, 1 k-point for the optics, 200 empty bands, spin-polarised): 27 min on 16 vCPUs (AMD EPYC).", "Together these used 13 vCPU-hours."]}}